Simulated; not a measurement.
{"formula": "ZrSe2", "space_group": "P-3m1", "property": "vacancy", "of": {"defect": "Zr vacancy", "charge": 0}, "method": {"name": "r²SCAN+rVV10 supercell, relaxed in a fixed cell", "program": "dft", "known_error": "In 25 pure metals the vacancy's energy was 0.3 eV from the measured one on average and up to 1.1 eV off, and five vacancies other than O's in compounds with a gap were 0.2 to 1.1 eV too low; no alloy or metallic compound was checked, and of magnetic compounds only two oxides, whose O vacancies were 0.3 and 0.9 eV too high."}, "notes": ["It is in a supercell of 72 atoms that repeats every 12.4 Å.", "In the compound the chemical potential of Zr is at most its element's, and wherever it is lower, the vacancy costs less by as much.", "Only the neutral defect was calculated, though in a crystal with a gap a charged one may cost less."], "caution": "Some of these results are doubtful; see the notes after them.", "values": {"formation_energy_with_its_atom_put_in_its_element_eV": 6.91, "element_as": "ω-Zr (space group P6/mmm, lower in r²SCAN+rVV10 than its usual form)", "change_of_net_moment_muB": 0.0}, "structure": {"cell": {"a": 3.788, "c": 6.183}, "sites": [["Zr", "1a", 0, 0, 0], ["Se", "2d", "1/3", "2/3", 0.2537]], "relaxed_in": "r²SCAN+rVV10", "starting_structure": "a calculated one from the Materials Project"}, "ground_state": {"method": "r²SCAN+rVV10", "program": "dft", "energy_above_hull_meV_per_atom": 0, "magnetic_order": "none"}, "notes_on_the_results": {"notes": ["With no atom moved, it would take 8.42 eV in a run without spin, and perhaps far less with spin.", "Relaxing moves the nearest atoms: 6 Se by between 1.84 Å inwards and 0.07 Å outwards. The distances that shorten by 0.4 Å or more, to under 3.6 Å, are 2 Se–Se from 3.82 to 2.43 Å, 2 Se–Se from 3.79 to 3.17 Å and 1 Se–Se from 5.38 to 3.45 Å.", "The crystal's gap in r²SCAN+rVV10 is 0.59 eV, and the vacancy leaves no level deep in it, and no free electrons or holes.", "A learned potential (PET-OMat) gave DFT its first guess. It also pushed the atoms around this vacancy to look for other minima, and the lowest that it reached in that way led DFT to the form that counts. Such a search can miss a still lower one. Four further starting structures for DFT had a new bond or two between the vacancy's anions. Those gave no clearly lower form. Also relaxed: the same site from a starting structure with bonded anions, 0.65 eV higher (its largest move is Se's 0.79 Å and its shortest new contact is Se–Se at 2.40 Å); the same site from its first guess, 1.12 eV higher (its largest move is Zr's 0.08 Å).", "The remaining notes are on the crystal's structure and ground state.", "At its size, the gap in r²SCAN+rVV10 is typically 20 to 40% too narrow, by our tests, and can be under half the real one."]}, "run_times": {"this_property": ["The learned potential PET-OMat, relaxations of a supercell with a vacancy (71 atoms, 1 defect position): 29 s on 16 vCPUs (AMD EPYC).", "r²SCAN+rVV10 relaxation in a fixed cell, 7 runs (2×2×2 k-mesh): from 56 s (71 atoms, 4 steps) to 2.6 min (71 atoms, 8 steps) on 16 vCPUs (AMD EPYC), summing to 13 min.", "r²SCAN+rVV10 single point, 14 runs (71 atoms): from 42 s (2×2×2 k-mesh) to 3.8 min (2×2×2 k-mesh, spin-polarised) on 16 vCPUs (AMD EPYC), summing to 26 min.", "r²SCAN+rVV10 single point, 2 runs (3 atoms): 7 s (192 k-points) and 11 s (648 k-points) on 4 vCPUs (AMD EPYC).", "Together these used 11 vCPU-hours.", "Its runs, timed or not, include those on the perfect crystal, but not any shared ones behind its element's energy."]}}